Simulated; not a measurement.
{"formula": "Na2MgSi5O12", "space_group": "P2/c", "property": "elastic stiffness", "method": {"name": "r²SCAN, from the stresses under strains of about 1% with the atoms relaxed, at 0 K", "program": "dft", "known_error": "In our tests of r²SCAN on semiconductors and insulators without moments, the bulk modulus was typically 6% from the measured one (167 crystals), and the shear modulus 4%, mostly too high (57)."}, "notes": ["The constants are the independent ones, in Voigt's notation, with x along a and y in the plane of a and b.", "The first three moduli are a polycrystal's, as Hill's means of Reuss's and Voigt's bounds, and they give the sound speeds and the Debye temperature. The hydrostatic bulk modulus is a single crystal's, in the limit of zero pressure. The minimum conductivity is Cahill's estimate of what vibrations alone would carry in the same solid fully disordered, at high temperature, and isn't the crystal's.", "An elastically stable crystal can still have unstable vibrations.", "The remaining notes are on the crystal's structure and ground state.", "The gap in r²SCAN is typically 20 to 30% too narrow, by our tests."], "structure": {"cell": {"a": 5.272, "b": 8.629, "c": 9.236, "beta": 104.62}, "sites": [["Na", "2e", 0, 0.052, 0.25], ["Na", "2f", 0.5, 0.4571, 0.25], ["Mg", "2e", 0, 0.6553, 0.25], ["Si", "2f", 0.5, 0.8469, 0.25], ["Si", "4g", 0.1989, 0.3351, 0.4628], ["Si", "4g", 0.3182, 0.1515, 0.0448], ["O", "4g", 0.0854, 0.2472, 0.0924], ["O", "4g", 0.1929, 0.4942, 0.9018], ["O", "4g", 0.2606, 0.1558, 0.8621], ["O", "4g", 0.3004, 0.307, 0.6439], ["O", "4g", 0.3168, 0.0151, 0.6243], ["O", "4g", 0.3994, 0.2336, 0.3872]], "relaxed_in": "r²SCAN", "starting_structure": "a measured one from the Crystallography Open Database"}, "values": {"bulk_modulus_GPa": 130, "shear_modulus_GPa": 81.3, "young_modulus_GPa": 202, "poisson_ratio": 0.24, "elastically_stable": true, "elastic_constants_GPa": {"C11": 271, "C12": 66.9, "C13": 64.4, "C22": 222, "C23": 85.4, "C33": 260, "C44": 93.1, "C55": 74.6, "C66": 69.5, "C15": -33.3, "C25": -7.5, "C35": -2.8, "C46": -10.2}, "density_g_per_cm3": 3.29, "hydrostatic_bulk_modulus_GPa": 128, "bulk_modulus_bounds_GPa": [128, 132], "shear_modulus_bounds_GPa": [79.3, 83.2], "universal_anisotropy_index": 0.27, "bulk_over_shear_modulus": 1.6, "young_moduli_along_x_y_z_GPa": [232, 186, 221], "linear_compressibilities_along_x_y_z_per_TPa": [2.62, 2.9, 2.26], "longitudinal_sound_speed_km_per_s": 8.52, "transverse_sound_speed_km_per_s": 4.97, "mean_sound_speed_km_per_s": 5.51, "debye_temperature_K": 758, "minimum_lattice_thermal_conductivity_W_per_m_K": 2.2}, "ground_state": {"method": "r²SCAN", "program": "dft", "energy_above_hull_meV_per_atom": 13, "magnetic_order": "none"}, "run_times": {"this_property": ["r²SCAN relaxation in a fixed cell for the elastic constants, 9 runs (40 atoms, 54 k-points): from 19 s (3 steps) to 40 s (5 steps) on 16 vCPUs (AMD EPYC), summing to 4.5 min."]}}